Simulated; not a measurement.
{"formula": "Pt6B", "space_group": "C2/c", "property": "optical response and colour of a metal", "method": {"name": "r²SCAN", "program": "dft", "known_error": "In our tests on 21 metals, its reflectance near 633 nm missed the measured one by 4 percentage points in the median, but by 19 to 28 in copper, TiN and AuAl₂, and in an earlier test by 38 in VN."}, "notes": ["The spectrum is that of independent particles, without local fields or spin–orbit coupling. The free electrons' damping isn't calculated, but taken as 0.1 eV. The transitions between bands are smeared by 0.1 eV, and their lifetimes, which would smooth peaks and dips, are left out.", "A reflectance is a flat surface's at normal incidence, and the colour is that of its mirror reflection in daylight. They and ε are means over polarisations. The film is free-standing and has that mean ε, and the sunlight is AM1.5G. The sphere is far smaller than the wavelength, and a value for a range is a mean over photon energy.", "The lowest plasmon is taken as the first energy at which ε₁ rises through zero with an ε₂ under 2, or under 5 if that zero is sharp."], "caution": "The crystal's structure or ground state is in some doubt; see the notes after the results.", "structure": {"cell": {"a": 5.006, "b": 8.58, "c": 9.505, "beta": 99.73}, "sites": [["Pt", "8f", 0.1144, 0.0809, 0.1223], ["Pt", "8f", 0.1307, 0.4086, 0.1206], ["Pt", "8f", 0.1304, 0.2468, 0.6217], ["B", "4e", 0, 0.5795, 0.25]], "relaxed_in": "r²SCAN", "starting_structure": "a calculated one, made by putting other elements into a structure from the Materials Project or the Crystallography Open Database and relaxing it with the learned potential PET-OMat"}, "values": {"unscreened_plasma_energy_of_free_electrons_eV": 5.78, "least_unscreened_plasma_energy_over_polarisations_eV": 5.35, "polarisation_of_plasmon_and_onset": "in the direction in which the crystal conducts best", "lowest_plasmon_eV": null, "interband_onset_eV": null, "reflectance_percent": {"450 nm": 59, "550 nm": 68, "633 nm": 71, "650 nm": 72}, "permittivity_at_633_nm": {"ε1": -15, "ε2": 18}, "interband_ε2": {"0.5 eV": 96, "0.75 eV": 61, "1 eV": 42, "1.25 eV": 32, "1.5 eV": 26, "2 eV": 17, "3 eV": 9.0, "5 eV": 7.1}, "plasmonic_quality_−ε1/ε2_at_633_nm": 0.82, "colour_CIELAB": {"L*": 86, "a*": 0, "b*": 7, "C*": 7}, "sunlight_absorbed_by_an_opaque_piece_percent": 27, "daylight_through_a_10_nm_film_percent": 25, "width_of_hyperbolic_range_eV": 0.0, "absorption_of_a_small_sphere_in_water_um2_per_um3": {"400 to 700 nm": 19, "700 to 1350 nm": 3.1}, "mean_interband_ε2_from_800_to_2500_nm": 47}, "ground_state": {"method": "r²SCAN", "program": "dft", "energy_above_hull_meV_per_atom": 40, "magnetic_order": "none"}, "notes_on_the_results": {"notes": ["The free electrons' plasma energy is 5.78 eV (6.0 along b, 5.9 along a and 5.4 perpendicular to the ab plane). The plasmon is given for light polarised in the direction in which the crystal conducts best. That polarisation's ε₁ first rises through zero at 4.19 eV, but with an ε₂ of 6.7 that is too damped to count as a plasmon. That polarisation has no plasmon up to 24 eV.", "For light polarised in the direction in which the crystal conducts best, the ε₂ of the transitions between bands is already over 1 at 0.3 eV, the lowest energy that is looked at, so no onset is given.", "At 633 nm, depending on the polarisation, the reflectance runs from 70 to 72%, a contrast of 2 points.", "The absorption of a small sphere of it in water has no strong, clear peak between 0.5 and 5 eV, but rises to 55 μm² per μm³ by 5 eV. The sphere's plasmon needs ε₁ near −3.5 and a small ε₂.", "From 7.54 eV to 8 eV, the highest that is looked at, ε₁ is negative for one polarisation and positive for another, and that is the widest of several such stretches. But to count as hyperbolic it has to be larger in size than ε₂ in both, and no such range is 0.05 eV wide. Within that stretch it comes nearest at 7.89 eV, where ε is −0.41 + 6.0i along b and 0.42 + 6.3i at 6° from c.", "The remaining notes are on the crystal's structure and ground state.", "Another structure of this formula, one from our own calculations in space group Cc, lies 31 meV per atom below the crystal."]}, "run_times": {"this_property": ["r²SCAN single point with independent-particle optics (14 atoms, 300 k-points, 122 empty bands): 2.1 h on 16 vCPUs (AMD EPYC)."]}}